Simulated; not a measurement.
{"formula": "NiPt2", "space_group": "I4/mmm", "property": "surface energy and work function", "of": {"face": "(1 0 3)", "termination": "NiPt2, with NiPt2 at 2.20 Å beneath it as cut"}, "method": {"name": "r²SCAN on a slab", "program": "dft", "known_error": "In our r²SCAN tests on four faces of Fe and Ni, work functions were 0.25 to 1.0 eV too low, and Fe's mean surface energy matched measurement; other magnets' are untested."}, "notes": ["The slab was started in the crystal's magnetic order, and no other was tried at the face.", "The surface stress is rough: in our test on one face of a metal, it went from 0.8 to 1.9 N/m with the mesh and the thickness.", "The moments are sizes, for each element's outermost atoms, however deep those lie. Each is within a sphere whose radius is about 0.4 of its atom's shortest bond, so a change in that bond at the face changes the value by that alone.", "The slab is bare and stoichiometric. A learned potential (PET-OMat) chose its cut and starting positions, from which r²SCAN relaxed it. A reconstruction may have been missed, and no other thickness was tried.", "The values leave out spin–orbit coupling.", "The remaining notes are on the crystal's structure and ground state.", "r²SCAN can give a metal moments that are too large, or that the real one lacks, and can choose the wrong order."], "values": {"surface_energy_J_per_m2": 1.76, "work_function_eV": 5.23, "tensile_surface_stress_averaged_over_directions_N_per_m": 3.4, "outer_atoms_move_out_from_slab_middle_A": {"Pt": -0.01, "Ni": 0.01}, "moment_within_spheres_of_topmost_atoms_μB": {"Pt": 0.22, "Ni": 1.2}, "their_moment_within_spheres_in_the_crystal_μB": {"Pt": 0.34, "Ni": 1.08}}, "structure": {"cell": {"a": 2.738, "c": 11.101}, "sites": [["Ni", "2a", 0, 0, 0], ["Pt", "4e", 0, 0, 0.3438]], "relaxed_in": "r²SCAN", "starting_structure": "a calculated one from the Alexandria database", "slab": {"atoms": 15, "thickness_A": 11.0, "surface_cell": {"a": 2.74, "b": 7.04, "gamma": 101.2}}}, "ground_state": {"method": "r²SCAN", "program": "dft", "energy_above_hull_meV_per_atom": 0, "magnetic_order": "ferromagnetic"}, "notes_on_the_results": {"notes": ["The cut breaks 21.2 Ni–Pt (2.60 Å), 21.2 Pt–Pt (2.74 to 2.84 Å) and 5.3 Ni–Ni (2.74 Å) bonds per nm², for the two new faces together."]}, "run_times": {"this_property": ["The learned potential PET-OMat, first guess at the structure, which DFT may not use (3 atoms): 12 s on 4 vCPUs (AMD EPYC).", "The learned potential PET-OMat, screening and relaxations of candidate slabs, 3 runs (at most 96 atoms): from 19 s (1 face) to 1.7 min (13 faces) on 16 vCPUs, summing to 2.4 min.", "r²SCAN relaxation in a fixed cell, 4 runs (spin-polarised, cell with vacuum): from 8 s (9 atoms, 196 k-points, 4 steps) to 1.7 min (12 atoms, 98 k-points, 4 steps) on 16 vCPUs, summing to 4.7 min.", "r²SCAN single point, 4 runs (spin-polarised): from 25 s (6 atoms, 2,500 k-points) to 3.6 min (24 atoms, 100 k-points, cell with vacuum) on 16 vCPUs, summing to 5.9 min.", "r²SCAN single point, 4 runs (spin-polarised): from 50 s (3 atoms, 4,800 k-points) to 96 s (3 atoms, 5,000 k-points) on 4 vCPUs, summing to 5.2 min.", "Together these used 3.8 vCPU-hours.", "These runs were for 4 cuts of its faces together."]}}